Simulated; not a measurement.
{"material": "amorphous SiO₂/largely crystalline HfO₂ with an oxide layer of 75% Ca and 25% In", "family": "dipole layers between amorphous silica and largely crystalline hafnia", "design": {"dopant": "In", "codopant": "Ca", "share": 75}, "added_cations_1e14_per_cm2": {"Ca": 5.44, "In": 1.81}, "method": "Learned potentials made this structure. NEP89 quenched the two films, and PET-MAD relaxed them, and then, with every mass set to 25 u, melted the middle of the stack at 5000 K, held it at 3200 K for 4.5 ps, cooled it to 1400 K in 9 ps and then to 100 K, and relaxed it. r²SCAN at 500 eV (PAW, Γ point, dipole correction) then relaxed it for up to 12 steps, towards 0.12 eV/Å. Atoms tagged 0 stayed where the potentials put them, and those tagged 2 moved as one body. The undoped stacks' and crystalline oxides' values were calculated beforehand in the DFT code, with the same PAW files. A threshold shift is the vacuum step of a blank, which is the same stack with a layer of HfO₂, less this stack's.", "check_against_measurements": "This method missed its check: for six elements, differences between mean shifts were 0.32 V off, where 0.25 was allowed and predicting no change gives 0.44. That supports a large change's direction, and not its size. The other quantities are unchecked. No measured shift was compared for Ca. No measured shift was compared for In.", "limits": "There is no silicon channel, gate metal or fixed charge, and the layer was put at the interface by hand. The potentials have no explicit long-range electrostatics. PET-MAD's energies favour large dipoles more than r²SCAN's do, so it probably exaggerates differences between layers. The slab's free faces can set its gap. The melt's height is fixed by an assumed volume for each oxide, which the added thickness mostly repeats.", "note": "This is one small glass. Its step scatters from glass to glass by 0.6 to 1.2 V, depending on the layer, so only the mean of many is a prediction. A state's shares are as the DFT code divides it among the atoms, and another division would give other shares.", "zero_of_the_shifts": "The blank only adds HfO₂ to HfO₂, which should shift nothing, yet its vacuum step lies 0.26 ± 0.05 V from that of the stack with no layer, for an unknown cause. So the zero of these shifts is unsure by about that much, and those from the blank were mostly more negative than the measured ones.", "threshold_shift_of_all_cells_V": {"mean": -0.703, "standard_error": 0.071, "cells": 127, "mean_from_the_stack_with_no_layer": -0.442}, "r2SCAN": {"vacuum_step_hafnia_less_silica_eV": -1.375, "slab_gap_eV": 3.733, "highest_filled_state_shares": {"O": 0.95, "Si": 0.0, "Hf": 0.03, "In": 0.0, "Ca": 0.02}, "lowest_empty_state_shares": {"O": 0.5, "Si": 0.0, "Hf": 0.33, "In": 0.16, "Ca": 0.01}, "threshold_shift_V": -0.569, "largest_force_left_eV_per_angstrom": 0.264, "dopants": {"Ca": {"effective_coordination_number": 5.03, "oxygen_bond_angstrom": 2.346, "share_of_its_oxygens_on_Si": 0.6, "share_of_its_oxygens_on_Hf": 0.52}, "In": {"effective_coordination_number": 4.82, "oxygen_bond_angstrom": 2.13, "share_of_its_oxygens_on_Si": 0.09, "share_of_its_oxygens_on_Hf": 1.0}}, "Si_O_Si_bridges": 44, "oxygens_on_one_Si": 9, "O_O_bonds": 0}, "structure_from_the_learned_potentials": {"cell_angstrom": [10.5, 10.5, 29.0], "elements": "O O O O O Si Si O Si Si Si Si O O O O O O Si O O O Si O Si Si O Si Si O O O O O O Si O O O O Si O O O O Si Si Si O O O Si Si Si O O O O O O O Si O O O Si O O Si Si O O Hf Hf O Hf Hf O Hf O O O O O Hf O O O O Hf O O Hf Hf Hf Hf Hf O Hf O O Hf Hf O O O O O O O O Hf O O Hf O Hf O O O O O Hf O O Hf O O O O O Hf O O O O Hf O Hf O O O Hf O O O In Ca O O O Ca O Ca O O Ca O In Ca Ca", "tags": "11100010101011010011110001001100010111001110101101010011110111000111000021212112221112111112212111112221211122222222222121111112212221112112122211111111111111111", "positions_angstrom": [[7.345, 0.878, 9.912], [1.309, 7.672, 9.868], [9.395, 9.429, 13.522], [3.056, 2.138, 5.431], [9.836, 2.84, 7.724], [6.588, 8.017, 8.681], [10.405, 6.985, 12.353], [6.633, 6.939, 7.477], [2.794, 8.234, 9.512], [5.746, 5.693, 6.989], [6.418, 4.588, 12.142], [9.728, 3.36, 6.17], [9.234, 9.872, 10.685], [3.296, 6.11, 12.681], [7.892, 8.933, 8.526], [2.856, 1.363, 11.109], [4.562, 0.267, 6.599], [6.863, 2.815, 7.664], [7.509, 7.281, 11.575], [0.894, 2.91, 12.333], [7.256, 3.246, 11.486], [6.786, 7.29, 10.094], [1.737, 2.535, 6.265], [1.404, 1.349, 7.341], [3.181, 6.99, 6.844], [1.219, 6.041, 10.029], [0.522, 5.616, 8.673], [4.098, 9.515, 7.465], [9.476, 10.344, 12.248], [4.361, 1.642, 17.835], [2.936, 9.624, 8.617], [5.341, 8.984, 8.354], [10.031, 4.957, 6.295], [0.518, 0.434, 12.137], [1.696, 6.51, 6.443], [1.216, 1.679, 11.347], [3.475, 8.227, 11.006], [1.266, 7.837, 12.554], [3.284, 7.019, 8.479], [5.412, 4.876, 8.35], [4.248, 2.184, 11.246], [0.557, 1.787, 9.841], [7.632, 5.664, 12.01], [1.871, 3.975, 7.033], [3.707, 3.51, 12.076], [6.883, 3.196, 6.069], [2.9, 7.754, 12.504], [3.708, 5.051, 11.49], [3.531, 8.483, 6.342], [3.507, 8.586, 13.7], [0.426, 2.668, 5.309], [3.668, 1.252, 16.362], [5.512, 3.273, 8.464], [0.095, 1.511, 8.297], [0.304, 5.714, 11.328], [9.129, 7.56, 11.576], [2.63, 5.251, 10.304], [10.045, 6.182, 13.71], [6.562, 4.777, 5.94], [5.51, 1.3, 11.915], [8.277, 1.07, 12.375], [8.455, 10.245, 9.331], [9.449, 0.382, 8.199], [4.343, 6.039, 6.264], [8.344, 2.953, 5.462], [7.092, 1.598, 11.374], [5.078, 2.73, 9.941], [6.7, 8.244, 12.495], [0.892, 5.282, 7.135], [4.426, 1.811, 6.222], [4.299, 2.592, 7.645], [5.72, 2.302, 5.374], [7.458, 1.808, 23.261], [0.435, 3.543, 19.48], [2.205, 0.665, 23.68], [0.428, 8.249, 19.481], [3.957, 1.815, 23.26], [8.148, 3.475, 17.806], [0.685, 0.696, 18.01], [2.202, 5.919, 23.688], [0.454, 3.068, 21.682], [9.205, 8.358, 23.63], [5.752, 9.36, 20.087], [3.422, 2.473, 15.363], [6.338, 0.121, 16.976], [5.71, 0.665, 23.684], [4.542, 8.745, 17.634], [2.256, 0.446, 16.649], [3.741, 4.289, 17.975], [7.834, 2.463, 19.606], [9.805, 1.822, 19.268], [0.452, 5.594, 21.874], [3.953, 7.069, 23.258], [5.811, 7.283, 16.919], [9.206, 9.726, 22.151], [8.334, 5.603, 18.216], [7.559, 8.508, 19.548], [5.808, 3.384, 19.603], [10.471, 5.54, 15.566], [10.32, 1.663, 16.542], [9.203, 5.917, 23.691], [0.454, 1.811, 23.261], [5.706, 9.73, 22.155], [2.161, 7.148, 18.899], [5.705, 5.921, 23.687], [6.751, 6.733, 18.903], [1.223, 7.003, 16.182], [7.083, 0.989, 18.633], [7.457, 0.343, 21.863], [5.704, 3.107, 23.635], [9.206, 3.103, 23.643], [2.204, 9.732, 22.152], [2.202, 8.36, 23.624], [0.454, 8.32, 21.671], [7.456, 7.066, 23.26], [0.454, 0.347, 21.865], [9.204, 4.476, 22.168], [7.464, 3.066, 21.682], [5.701, 8.361, 23.63], [7.326, 8.936, 17.622], [3.956, 8.321, 21.672], [1.742, 4.551, 15.597], [3.679, 2.946, 19.452], [2.24, 4.312, 20.094], [0.228, 9.305, 17.818], [8.47, 2.355, 16.069], [0.373, 4.797, 17.888], [7.46, 8.315, 21.674], [3.954, 5.593, 21.875], [8.968, 6.443, 16.55], [3.958, 0.347, 21.868], [5.705, 4.481, 22.166], [2.207, 3.106, 23.635], [6.586, 5.378, 16.827], [9.067, 4.311, 20.025], [6.432, 2.24, 16.164], [0.453, 7.068, 23.257], [9.256, 9.52, 20.089], [2.335, 5.755, 17.394], [9.204, 0.66, 23.681], [9.292, 7.059, 19.303], [7.457, 5.593, 21.874], [2.202, 4.479, 22.164], [3.957, 3.068, 21.678], [5.27, 5.216, 11.132], [2.041, 9.644, 20.002], [3.805, 8.623, 19.517], [2.869, 8.678, 15.925], [1.887, 2.065, 18.99], [7.962, 0.38, 15.82], [3.969, 6.453, 16.345], [5.56, 9.576, 13.699], [5.91, 4.319, 13.599], [3.981, 4.617, 14.669], [4.661, 0.123, 15.707], [6.352, 8.328, 15.395], [1.206, 2.463, 14.804], [9.477, 3.642, 14.857], [5.706, 3.648, 17.416], [9.458, 4.055, 12.522], [8.689, 8.719, 15.526]]}, "structure_after_r2SCAN": {"cell_angstrom": [10.5, 10.5, 29.0], "elements": "O O O O O Si Si O Si Si Si Si O O O O O O Si O O O Si O Si Si O Si Si O O O O O O Si O O O O Si O O O O Si Si Si O O O Si Si Si O O O O O O O Si O O O Si O O Si Si O O Hf Hf O Hf Hf O Hf O O O O O Hf O O O O Hf O O Hf Hf Hf Hf Hf O Hf O O Hf Hf O O O O O O O O Hf O O Hf O Hf O O O O O Hf O O Hf O O O O O Hf O O O O Hf O Hf O O O Hf O O O In Ca O O O Ca O Ca O O Ca O In Ca Ca", "tags": "11100010101011010011110001001100010111001110101101010011110111000111000021212112221112111112212111112221211122222222222121111112212221112112122211111111111111111", "positions_angstrom": [[7.373, 0.806, 9.939], [1.319, 7.708, 9.831], [9.715, 8.978, 13.087], [3.056, 2.138, 5.431], [9.836, 2.84, 7.724], [6.588, 8.017, 8.681], [10.337, 7.35, 12.362], [6.633, 6.939, 7.477], [2.804, 8.235, 9.491], [5.746, 5.693, 6.989], [6.477, 4.524, 12.086], [9.728, 3.36, 6.17], [9.412, 9.871, 10.554], [3.38, 6.107, 12.589], [7.892, 8.933, 8.526], [2.881, 1.327, 11.098], [4.562, 0.267, 6.599], [6.863, 2.815, 7.664], [7.558, 7.226, 11.46], [0.973, 2.992, 12.218], [7.34, 3.133, 11.527], [6.688, 7.267, 10.074], [1.737, 2.535, 6.265], [1.404, 1.349, 7.341], [3.181, 6.99, 6.844], [1.207, 6.077, 10.049], [0.522, 5.616, 8.673], [4.098, 9.515, 7.465], [9.574, 10.255, 12.109], [4.539, 1.677, 17.548], [2.936, 9.624, 8.617], [5.341, 8.984, 8.354], [10.031, 4.957, 6.295], [0.517, 0.523, 12.185], [1.696, 6.51, 6.443], [1.254, 1.711, 11.314], [3.553, 8.222, 10.94], [1.376, 7.921, 12.485], [3.284, 7.019, 8.479], [5.412, 4.876, 8.35], [4.278, 2.15, 11.232], [0.568, 1.769, 9.83], [7.667, 5.612, 11.894], [1.871, 3.975, 7.033], [3.736, 3.488, 12.033], [6.883, 3.196, 6.069], [2.974, 7.742, 12.428], [3.74, 5.021, 11.408], [3.531, 8.483, 6.342], [3.626, 8.567, 13.601], [0.426, 2.668, 5.309], [3.831, 1.266, 16.099], [5.512, 3.273, 8.464], [0.095, 1.511, 8.297], [0.388, 5.873, 11.411], [9.14, 7.469, 11.244], [2.63, 5.24, 10.257], [9.984, 6.416, 13.675], [6.562, 4.777, 5.94], [5.534, 1.244, 11.904], [8.257, 0.785, 12.395], [8.479, 10.226, 9.302], [9.449, 0.382, 8.199], [4.343, 6.039, 6.264], [8.344, 2.953, 5.462], [7.135, 1.5, 11.411], [5.12, 2.68, 9.932], [6.899, 8.226, 12.457], [0.892, 5.282, 7.135], [4.426, 1.811, 6.222], [4.299, 2.592, 7.645], [5.72, 2.302, 5.374], [7.631, 1.874, 22.912], [0.61, 3.565, 19.169], [2.378, 0.731, 23.332], [0.565, 8.25, 19.148], [4.13, 1.881, 22.912], [8.288, 3.493, 17.49], [0.88, 0.678, 17.812], [2.375, 5.984, 23.34], [0.627, 3.134, 21.333], [9.378, 8.424, 23.281], [5.923, 9.48, 19.752], [3.568, 2.506, 15.131], [6.574, 0.071, 16.534], [5.882, 0.731, 23.335], [4.739, 8.847, 17.34], [2.434, 0.458, 16.42], [3.93, 4.302, 17.598], [7.988, 2.449, 19.26], [9.976, 1.852, 18.982], [0.625, 5.66, 21.525], [4.125, 7.134, 22.91], [5.925, 7.328, 16.658], [9.378, 9.792, 21.803], [8.375, 5.63, 18.022], [7.728, 8.615, 19.217], [6.0, 3.401, 19.243], [10.587, 5.578, 15.406], [10.523, 1.664, 16.329], [9.375, 5.982, 23.342], [0.627, 1.877, 22.913], [5.879, 9.796, 21.807], [2.351, 7.212, 18.647], [5.877, 5.987, 23.339], [6.831, 6.841, 18.644], [1.339, 7.024, 16.012], [7.326, 0.975, 18.214], [7.63, 0.409, 21.514], [5.877, 3.173, 23.287], [9.379, 3.169, 23.295], [2.377, 9.798, 21.803], [2.374, 8.426, 23.276], [0.627, 8.386, 21.323], [7.628, 7.132, 22.912], [0.627, 0.413, 21.517], [9.377, 4.542, 21.82], [7.637, 3.132, 21.334], [5.874, 8.427, 23.282], [7.589, 8.93, 17.285], [4.128, 8.386, 21.323], [1.875, 4.618, 15.327], [3.869, 3.002, 19.108], [2.419, 4.396, 19.722], [0.428, 9.287, 17.481], [8.693, 2.313, 15.802], [0.56, 4.814, 17.592], [7.632, 8.381, 21.325], [4.127, 5.659, 21.526], [9.066, 6.444, 16.388], [4.131, 0.412, 21.519], [5.878, 4.547, 21.817], [2.38, 3.172, 23.287], [6.673, 5.412, 16.607], [9.226, 4.35, 19.685], [6.658, 2.165, 15.81], [0.626, 7.134, 22.909], [9.455, 9.602, 19.735], [2.484, 5.77, 17.196], [9.376, 0.726, 23.333], [9.408, 7.104, 19.04], [7.63, 5.658, 21.526], [2.375, 4.545, 21.816], [4.13, 3.134, 21.33], [5.318, 5.119, 11.064], [2.165, 9.76, 19.623], [3.964, 8.742, 19.196], [2.924, 8.703, 15.762], [2.075, 2.106, 18.702], [8.239, 0.327, 15.418], [4.076, 6.547, 16.13], [5.586, 9.596, 13.436], [5.985, 4.318, 13.551], [4.041, 4.685, 14.528], [4.815, 0.172, 15.395], [6.462, 8.502, 15.194], [1.366, 2.535, 14.602], [9.642, 3.672, 14.645], [5.89, 3.586, 17.025], [9.606, 4.276, 12.392], [8.824, 8.572, 15.258]]}, "run_times": ["melt and quench of 2 cells with the learned potential PET-MAD, 64 runs (161 atoms): 2,178 to 7,550 s each on 4 vCPUs (AMD EPYC, Intel Xeon).", "r²SCAN relaxation, 127 runs (161 atoms): 115 to 838 s each on 16 vCPUs (AMD EPYC, Intel Xeon).", "HSE06 single point, 4 runs (161 atoms): 594 to 730 s each on 16 vCPUs (AMD EPYC)."]}